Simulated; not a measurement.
{"formula": "YHf2P3", "space_group": "P-3m1", "property": "plasma frequency and Fermi velocity", "method": {"name": "r²SCAN", "program": "The DFT code and BoltzTraP2 26.3.1", "known_error": "In our tests on 28 metals, its plasma frequencies missed the measured ones by 13% in the median and were mostly too high, most of all in the magnets Fe and FeSn, at 1.7 and 2.6 times the measured."}, "notes": ["BoltzTraP2 interpolated the bands from 449 irreducible k-points. The sums over the Fermi surface are at 300 K, without spin–orbit coupling. The plasma frequency is Drude's, unscreened. All electrons are taken to have one mean free path λ, which isn't calculated. Correlations that make electrons heavier are left out."], "values": {"plasma_frequency_eV": 4.68, "rms_fermi_velocity_1e5_m_per_s": 7.37, "resistivity_times_mean_free_path_1e-16_ohm_m2": 17.2, "lowest_plasma_frequency_eV": 3.93, "highest_plasma_frequency_eV": 5.01, "resistivity_times_mean_free_path_along_best_axis_1e-16_ohm_m2": 15.2, "resistivity_times_mean_free_path_along_worst_axis_1e-16_ohm_m2": 23.3}, "structure": {"cell": {"a": 3.793, "c": 9.273}, "sites": [["Y", "1a", 0, 0, 0], ["Hf", "2d", "1/3", "2/3", 0.345], ["P", "1b", 0, 0, 0.5], ["P", "2d", "1/3", "2/3", 0.8157]], "relaxed_in": "r²SCAN", "starting_structure": "a calculated one from the Open Quantum Materials Database"}, "ground_state": {"method": "r²SCAN", "program": "dft", "energy_above_hull_meV_per_atom": 32, "magnetic_order": "none"}, "notes_on_the_results": {"notes": ["The plasma frequency is 5.01 eV in the ab plane and 3.93 along c, with a root mean square of 4.68. On their own k-mesh, these sums have 0.30 states per eV and atom at the Fermi level.", "The resistivity times λ is 15.2 × 10⁻¹⁶ Ω m² in the ab plane and 23.3 along c, with a harmonic mean of 17.2."]}, "run_times": {"this_property": ["r²SCAN single point with band energies, 2 runs (6 atoms, 540 k-points): 12 s (bands at 69 k-points) and 18 s (bands at 204 k-points) on 4 vCPUs (AMD EPYC).", "r²SCAN single point with band energies, 3 runs (6 atoms, 540 k-points): from 9 s (bands at 449 k-points) to 12 s (bands at 320 k-points) on 16 vCPUs (AMD EPYC), summing to 30 s.", "BoltzTraP2, band interpolation and Boltzmann transport, 3 runs (6 atoms, 3 bands): from 6 s (69 irreducible k-points) to 6 s (449 irreducible k-points) on 4 vCPUs (AMD EPYC), summing to 18 s.", "Together these used 11 vCPU-minutes."]}}